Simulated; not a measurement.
{"formula": "AlSe2", "space_group": "C2/m", "property": "band gap under pressure", "method": {"name": "r²SCAN+rVV10, from cells of slightly less and more volume with the shape and atoms relaxed, at 0 K", "program": "dft", "known_error": "In our tests of r²SCAN on nine mostly stiff crystals without moments, the gap's dE/d ln V was on average 1.0 eV from the measured one and its dE/dP 7 meV per GPa, though a soft crystal's error per GPa can be many times that."}, "notes": ["Its molecules, chains or layers are only weakly bound to one another, so the modulus, and any slope per GPa, is rough.", "The remaining notes are on the crystal's structure and ground state.", "The gap in r²SCAN+rVV10 is typically 20 to 30% too narrow, by our tests."], "caution": "Some of these results are doubtful; see the notes after them.", "values": {"gap_slope_with_pressure_meV_per_GPa": -21.9, "gap_slope_with_log_volume_eV": 0.46, "least_direct_gap_slope_with_log_volume_eV": 0.06, "hydrostatic_bulk_modulus_GPa": 20.9}, "structure": {"cell": {"a": 14.342, "b": 3.58, "c": 5.741, "beta": 100.56}, "sites": [["Al", "4i", 0.1574, 0, 0.5071], ["Se", "4i", 0.3094, 0, 0.7738], ["Se", "4i", 0.4395, 0, 0.321]], "relaxed_in": "r²SCAN+rVV10", "starting_structure": "a calculated one from the Alexandria database"}, "ground_state": {"method": "r²SCAN+rVV10", "program": "dft", "energy_above_hull_meV_per_atom": 105, "band_gap_eV": 1.18, "magnetic_order": "none"}, "notes_on_the_results": {"notes": ["With 2% less and more volume (steps of 0.02 in ln V), and the shape and atoms relaxed, the pressure changes by +0.48 and −0.36 GPa, which is a bulk modulus of 20.9 GPa. Each 1% of volume changes a by 0.14%, b by 0.11% and c by 0.79%, and the angles too.", "The r²SCAN+rVV10 gap changes by −7 meV when squeezed and by +11 meV when stretched, so dE/d ln V is 0.46 eV and dE/dP is −21.9 meV per GPa.", "The least direct gap changes by +1 meV when squeezed and by +3 meV when stretched, so its dE/d ln V is 0.06 eV and its dE/dP is −3.1 meV per GPa. The two sides differ, so that slope is rough.", "In this method a strain lowers the structure's energy, so it is mechanically unstable, and these results are for it with its symmetry kept.", "A slope of under 1 eV in the volume is within the method's error, so even its sign is unsure."]}, "run_times": {"this_property": ["r²SCAN+rVV10 relaxation in a fixed cell, 9 runs (6 atoms, 288 k-points): from 8 s (1 step) to 30 s (5 steps) on 16 vCPUs, summing to 2.2 min.", "r²SCAN+rVV10 single point with band energies, 3 runs (6 atoms, 80 k-points, bands at 77 k-points): 9 s each on 4 vCPUs (Intel Xeon), summing to 27 s.", "Together these used 36 vCPU-minutes."]}}